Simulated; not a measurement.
{"material": "amorphous Si₂₃Se₇₇", "nominal_atomic_percent": {"Se": 77.0, "Si": 23.0}, "how_its_cells_were_made": "A learned potential (a NEP) cooled 6 melts of about 100 atoms (starting temperature 1200 K) at 0.7 K/ps, under 0.3 GPa, and another, PET-MAD, annealed them. VASP, in r²SCAN+rVV10 without spin, then relaxed each glass's atoms and volume at 0 K. The melts were cooled under a load, which was chosen to bring six trial glasses near their measured densities. So fast a quench leaves more disorder than a real glass has, and the composition may really crystallise or unmix.", "cell": "Number 6 of 6. One cell's values scatter about the glass's.", "atoms_in_the_cell": {"Se": 77, "Si": 23}, "structure": {"method": "A learned potential's quench, last relaxed in r²SCAN+rVV10 by our DFT code.", "cubic_cell_side_angstrom": 14.744, "positions_angstrom": {"Se": [[5.31, 3.14, 6.66], [7.28, 10.2, 8.55], [14.43, 5.86, 12.31], [3.95, 13.44, 3.34], [11.18, 12.01, 12.03], [1.78, 12.26, 6.16], [2.5, 6.16, 0.02], [14.47, 9.36, 10.59], [5.66, 13.25, 13.58], [6.34, 3.86, 3.01], [3.42, 5.86, 8.15], [6.1, 6.65, 13.69], [12.04, 0.45, 0.01], [2.24, 14.7, 11.23], [6.43, 1.47, 2.98], [3.05, 7.49, 11.5], [0.27, 10.11, 3.27], [11.72, 6.55, 4.86], [8.84, 5.49, 9.92], [8.18, 9.6, 14.66], [7.83, 10.44, 10.82], [8.53, 2.22, 8.61], [13.76, 9.62, 6.94], [11.71, 8.41, 13.21], [2.49, 3.92, 10.46], [0.21, 3.66, 5.83], [5.19, 11.31, 8.38], [0.53, 3.11, 9.42], [11.39, 11.11, 8.43], [11.74, 4.05, 7.81], [3.46, 5.65, 4.53], [1.01, 2.03, 7.38], [3.75, 8.14, 8.23], [0.49, 5.1, 2.74], [13.18, 7.57, 1.88], [12.52, 4.16, 0.36], [6.42, 8.09, 2.52], [5.5, 11.93, 2.26], [2.26, 2.84, 12.62], [8.58, 4.93, 6.09], [3.56, 4.16, 14.02], [0.4, 8.95, 13.97], [14.54, 12.33, 10.23], [3.06, 2.21, 3.85], [9.67, 1.85, 5.07], [1.64, 12.16, 0.32], [9.69, 6.99, 5.97], [9.45, 2.76, 12.3], [9.31, 2.54, 1.29], [9.3, 13.8, 3.01], [3.8, 0.48, 9.45], [0.25, 14.7, 10.01], [12.65, 4.63, 11.36], [0.81, 1.96, 0.9], [5.49, 12.91, 6.62], [0.95, 8.44, 6.1], [12.14, 13.67, 5.59], [8.89, 13.38, 6.87], [5.65, 5.32, 7.42], [12.64, 2.29, 3.3], [12.64, 11.24, 0.85], [8.29, 0.71, 12.67], [4.59, 0.65, 13.46], [14.24, 13.83, 2.77], [14.61, 6.27, 8.49], [5.98, 3.36, 11.19], [0.25, 13.58, 13.78], [10.06, 9.53, 3.17], [5.88, 14.4, 10.18], [4.86, 8.46, 10.29], [6.8, 13.25, 0.88], [8.97, 12.46, 11.29], [4.24, 9.52, 14.5], [3.95, 9.95, 4.6], [11.67, 14.53, 9.27], [11.47, 7.61, 9.36], [9.6, 6.41, 1.6]], "Si": [[6.21, 8.51, 0.27], [8.17, 3.39, 10.53], [3.96, 7.43, 13.56], [8.58, 8.43, 1.85], [6.17, 1.19, 11.88], [4.65, 3.72, 4.54], [3.87, 12.16, 5.23], [8.71, 1.27, 3.08], [11.57, 2.3, 1.28], [12.57, 5.6, 9.28], [10.0, 14.33, 5.12], [9.47, 4.23, 8.1], [1.73, 10.29, 5.01], [13.07, 9.1, 0.19], [13.58, 8.28, 8.8], [11.04, 13.18, 7.54], [14.18, 0.15, 0.74], [14.06, 3.38, 1.87], [13.79, 8.05, 12.36], [11.14, 7.52, 2.86], [12.27, 12.48, 10.08], [1.83, 4.07, 4.28], [14.67, 11.82, 1.81]]}}, "density": {"method": "The volume that VASP's r²SCAN+rVV10 gave after the learned potential's quench.", "known_error": "It was about 4% under the measured density in 32 chalcogenide glasses and films.", "g_per_cm3": 3.48}, "thermal_conductivity": {"method": "Calculated by the harmonic theory of Allen and Feldman, in r²SCAN+rVV10 without spin, by our plane-wave PAW DFT code. That relaxed the cell's atoms again at its volume, to 0.003 eV/Å, and found its force constants by perturbation theory, at 300 eV and Γ. They were interpolated to 4×4×4 wavevectors, with the long-ranged forces of the Born charges. A mode's diffusivity sums its couplings to the others by the heat flux, and we gave that sum's delta function a Gaussian's standard deviation of 0.43 meV, which is four spacings of the lower half of the modes. The modes have Bose–Einstein statistics, and the structure is frozen at every temperature. Anharmonicity, the long free paths of sound waves, any electrons' heat and a film's interfaces are left out.", "known_error": "It usually reads low, and it failed its check on changes. For about 35 chalcogenide glasses and films at room temperature, it gave a median of about 0.75 of the measured value, and 0.6 to 1.15 for eight in ten. Most bulk selenides read about 0.7, as did Ge₂Sb₂Te₅, the best-measured film, while one laboratory's films and two Te-rich glasses mostly read high. It followed the changes among bulk Ge–Ga–Se glasses, but among like tellurides it did worse than assuming none. Other temperatures are unchecked, and many such glasses soften or crystallise below 600 K.", "at_300_k_w_per_m_k": 0.142, "along_x_y_and_z_at_300_k_w_per_m_k": [0.154, 0.115, 0.156], "by_temperature_w_per_m_k": {"100 K": 0.122, "150 K": 0.131, "200 K": 0.136, "250 K": 0.14, "300 K": 0.142, "400 K": 0.144, "500 K": 0.145, "600 K": 0.146}}, "dielectric_response": {"method": "Perturbation theory in r²SCAN+rVV10 by our DFT code, on one shifted k-point, with the ions' part from the harmonic modes at Γ. One soft mode can dominate that part in a cell.", "known_error": "These weren't checked against measurements, and defect levels in a quenched cell's gap can inflate them. In 99 chalcogenide cells the electronic constant was a median 6% above that of a method in VASP, and the static one 9%.", "electronic_dielectric_constant": 5.1, "static_dielectric_constant": 6.48, "mean_born_charges_e": {"Se": -0.67, "Si": 2.24}}, "run_times": ["r²SCAN+rVV10 relaxation, perturbation theory with a field and Allen–Feldman sums in our DFT code (100 atoms): 1,032 s on 16 vCPUs (AMD EPYC)."]}